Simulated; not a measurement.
{"formula": "Ba3PbSn2O9", "space_group": "P-3m1", "property": "refractive index and optical absorption", "method": {"name": "r²SCAN by independent particles, moved to HSE06's gap, without excitons, local fields, phonons or spin–orbit coupling", "program": "dft", "known_error": "In our tests on 54 crystals with direct gaps over 1.2 eV, it missed the refractive index measured below the gap by 3% on average, while Abbe numbers were about a quarter too high, and absorption near the edge was often only half the measured."}, "notes": ["The onsets share the error of HSE06's gap. In our tests on 31 oxides and halides of Zn, Cd, Ga, In, Ge, Sn or Sb, HSE06's gap was nearly always narrower than the measured one, by 0.55 eV on average.", "The remaining notes are on the crystal's structure and ground state.", "The gap of an oxide of Zn, Cd, In or tetravalent Sn in r²SCAN is often half the real one."], "caution": "Some of these results are doubtful; see the notes after them.", "values": {"refractive_index_at_long_wavelengths": 2.13, "electronic_permittivity": 4.55, "refractive_index_at_589_nm": 2.28, "refractive_index_at_589_nm_by_polarisation": {"across c": 2.29, "along c": 2.28}, "birefringence_at_long_wavelengths": 0.005, "birefringence_at_589_nm": 0.003, "abbe_number": null, "onset_of_direct_absorption_at_1_per_μm_eV": 1.81, "onset_above_band_gap_eV": 0.48, "onset_of_direct_absorption_at_10_per_μm_eV": 3.45, "direct_absorption_at_589_nm_per_μm": 5.0, "efficiency_of_an_ideal_solar_cell_0.5_μm_thick_by_direct_absorption_percent": 19.3}, "structure": {"cell": {"a": 5.914, "c": 7.248}, "sites": [["Ba", "1a", 0, 0, 0], ["Ba", "2d", "1/3", "2/3", 0.3346], ["Pb", "1b", 0, 0, 0.5], ["Sn", "2d", "1/3", "2/3", 0.8391], ["O", "3e", 0.5, 0, 0], ["O", "6i", 0.1706, 0.8294, 0.6727]], "relaxed_in": "r²SCAN", "starting_structure": "a calculated one from the Alexandria database"}, "ground_state": {"method": "r²SCAN", "program": "dft", "energy_above_hull_meV_per_atom": 9, "magnetic_order": "none"}, "notes_on_the_results": {"notes": ["Every transition is moved up by 0.90 eV, which makes the least direct gap 1.55 eV, as in HSE06. The band gap in HSE06 is 1.33 eV, and without phonons nothing is absorbed between the two.", "The transition across r²SCAN's least direct gap, at Γ, is forbidden or nearly so: its Kane energy 2|p|²/m is under 0.01 eV. The first transition at that point whose mean Kane energy is 1 eV or more lies 0.27 eV higher.", "The polarisations' onsets lie close together: their spread, from where one reaches 1 per μm to where all do, is 0.01 eV.", "Up to 9 eV, the mean ε₂, smoothed by 0.1 eV, has peaks of 1.3 at 4.8 eV and 4.9 at 8.8 eV.", "Light of 589 nm lies above the direct gap, so the index there is the real part of a complex one, which we haven't tested and which can change fast with the wavelength. The mean index doesn't rise from 656 nm to 486, where it is 2.37 and 2.19, so it has no Abbe number.", "Sunlight (AM1.5G) offers 35.2 mA/cm² above the band gap of 1.33 eV, of which a film 500 nm thick on a mirror, with no reflection at its front, absorbs 20.5 by direct transitions. With only the radiative loss of a perfect absorber with that gap, a film's efficiency would be 19.3%. That is as uncertain as the absorption near the edge.", "The shift exceeds the gap that it corrects, so the strength of the absorption near the edge is uncertain. If p, d or f levels of Pb form a band edge, spin–orbit coupling mixes them, which can brighten a weak or forbidden transition, though not one that parity forbids."]}, "run_times": {"this_property": ["HSE06 single point with band energies (15 atoms, 100 k-points, bands at 3 k-points): 67 s on 16 vCPUs (Intel Xeon).", "r²SCAN single point with independent-particle optics (15 atoms, 144 k-points, 125 bands, k·p interpolation between the k-points): 60 s on 4 vCPUs (Intel Xeon).", "r²SCAN single point with independent-particle optics (15 atoms, 144 k-points, 1 k-point for the optics, 35 empty bands): 26 s on 4 vCPUs (Intel Xeon).", "Together these used 24 vCPU-minutes."]}}